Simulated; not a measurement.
{"formula": "Hf2CrFe3", "space_group": "R-3m", "property": "Bader charges", "method": {"name": "r²SCAN, with Bader's analysis of the density", "program": "our DFT code", "known_error": "In our tests on over 100 crystals, our DFT code's and VASP's mean charges of an element differed by 0.01 e in the median, and by about 0.3 e at most, in perchlorates, where our DFT code's match a calculation with all the electrons."}, "notes": ["A Bader charge is not an oxidation state: in a salt it's usually smaller, and in an alloy it also counts how the atoms share the space.", "Our own script averages the atoms' charges, and gives any maximum of the density on a bond between two like atoms of a non-metal or metalloid to those atoms.", "Electrons between the atoms, as in an electride, count as an atom's unless the density has a maximum there.", "The values leave out spin–orbit coupling.", "The remaining notes are on the crystal's structure and ground state.", "r²SCAN puts the magnetic metals Cr, Fe and Co too low in energy beside many of their compounds, so one that has been made can seem unstable, most of all where that element is among its competing phases.", "r²SCAN can give a metal moments that are too large, or that the real one lacks, and can choose the wrong order."], "caution": "The crystal's structure or ground state is in some doubt; see the notes after the results.", "values": {"mean_charges_e": {"Hf": 1.26, "Cr": -0.19, "Fe": -0.78}, "mean_basin_volumes_Å3": {"Hf": 14.4, "Cr": 13.7, "Fe": 14.8}}, "structure": {"cell": {"a": 4.975, "c": 12.175}, "sites": [["Hf", "6c", 0, 0, 0.3754], ["Cr", "3a", 0, 0, 0], ["Fe", "9d", 0.5, 0, 0.5]], "relaxed_in": "r²SCAN", "starting_structure": "a calculated one from the Alexandria database"}, "ground_state": {"method": "r²SCAN", "program": "our DFT code", "energy_above_hull_meV_per_atom": 94, "magnetic_order": "antiferromagnetic"}, "notes_on_the_results": {"notes": ["The remaining notes are on the crystal's structure and ground state.", "In its magnetic order, a distortion shifts atoms by up to 0.01 Å, which is averaged out in the structure that is given."]}, "run_times": {"this_property": ["Our DFT code, r²SCAN single point with Bader charges (12 atoms, 512 k-points, spin-polarised): 60 s on 16 vCPUs (AMD EPYC)."]}}